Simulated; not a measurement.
{"formula": "MgGa2O4", "space_group": "Imma", "property": "quasiparticle band gap", "method": {"name": "G₀W₀ from r²SCAN, without phonons or spin–orbit coupling, but for the values that name the coupling", "program": "dft", "known_error": "In our tests on 25 oxides such as SnO₂, CaO and LaAlO₃, G₀W₀ from r²SCAN missed 12 measured band gaps by 0.4 eV on average, either way, and lay 0.3 above 13 edges of absorption."}, "notes": ["For the gap with spin–orbit coupling, each band edge is moved as the coupling moves it in r²SCAN.", "Excitons absorb light below this gap: by some tens of meV in a covalent semiconductor, by up to several tenths of an eV in an oxide, and by 1 to 4 eV where molecular ions or separate groups, such as NO₂⁻ or VO₄³⁻, hold them.", "The DFT code gives the quasiparticle levels, and our own scripts extrapolate them in plane waves and k-points and interpolate them onto a denser mesh of k-points.", "Coordinates of k are in the reciprocal axes of the conventional cell."], "caution": "Some of these results are doubtful; see the notes after them.", "structure": {"cell": {"a": 5.814, "b": 5.898, "c": 8.241}, "sites": [["Mg", "4c", 0.25, 0.25, 0.25], ["Ga", "4a", 0, 0, 0], ["Ga", "4e", 0, 0.25, 0.6347], ["O", "8h", 0, 0.009, 0.2375], ["O", "8i", 0.2359, 0.25, 0.0003]], "relaxed_in": "r²SCAN", "starting_structure": "a calculated one from the Materials Project"}, "values": {"band_gap_eV": 5.47, "gap_type": "direct, or nearly so", "valence_top_at": "Γ", "conduction_bottom_at": "Γ", "least_direct_gap_eV": 5.47, "numerical_error_eV": 0.08, "quasiparticle_weight_at_valence_top": 0.79, "quasiparticle_weight_at_conduction_bottom": 0.85, "gap_between_the_same_states_in_r²SCAN_eV": 3.45, "gap_between_the_same_states_with_bare_exchange_eV": 13.1, "band_gap_with_spin_orbit_eV": 5.47, "least_direct_gap_with_spin_orbit_eV": 5.47}, "ground_state": {"method": "r²SCAN", "program": "dft", "energy_above_hull_meV_per_atom": 6, "band_gap_eV": 3.45, "magnetic_order": "none"}, "notes_on_the_results": {"notes": ["Other k-points, in another valley or along a flat band, lie so near an edge in energy that whether the gap is direct is too close to tell. Taken at face value, the valence band is about as high at a point near k = (0, 0.27, 0) as at Γ.", "On 45 k-points, with the screening and the empty bands cut off at 100 eV, G₀W₀'s gap is an unconverged 5.04 eV. Extrapolating the mesh, from 16 and 45 points, changes that by −0.01 eV. Extrapolating the basis, by runs with harder PAW files and cutoffs of up to 260 eV on a coarser mesh, and by a remainder that is fitted to higher cutoffs in small cells, changes it by +0.44 eV. The numerical error is about ±0.08 eV, mostly from the basis.", "Spin–orbit coupling changes r²SCAN's gap by under 0.02 eV.", "The remaining notes are on the crystal's structure and ground state.", "The crystal lies 6 meV per atom above another structure of this formula, one from OQMD in space group P4_122."]}, "run_times": {"this_property": ["G₀W₀@r²SCAN quasiparticle energies with their ground state, 6 runs (14 atoms): from 11 s (4 k-points, 381 bands, 100 eV screening cutoff) to 91 s (4 k-points, 1,421 bands, 260 eV screening cutoff) on 4 vCPUs (Intel Xeon), summing to 4.0 min.", "r²SCAN single point with band energies, 2 runs (14 atoms, 4×4×4 k-mesh): 5 s (bands at 14 k-points) and 11 s (bands at 1 k-point) on 4 vCPUs (Intel Xeon).", "r²SCAN+SOC single point with band energies (14 atoms, 4×4×4 k-mesh, with a search for the band edges over many further k-points): 12 s on 16 vCPUs (Intel Xeon).", "Together these used 20 vCPU-minutes."]}}